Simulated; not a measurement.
{"formula": "Cs2HgF4", "space_group": "I4/mmm", "property": "orbital make-up of the electronic states", "method": {"name": "r²SCAN, with Löwdin's projections of the states", "program": "our DFT code", "known_error": "In our tests on 61 crystals, our DFT code and VASP agreed within 0.05 eV on a centre and 1 point on a share nine times in ten, but another choice of orbitals often changes a share by 10 to 60% of itself, and typically moves a centre by 0.1 eV, or by 0.3 for an early metal's d and 0.7 for a metal's p."}, "notes": ["Our DFT code projects the states on free atoms' orbitals, made orthogonal by Löwdin's method, and our own script averages over energy, so counts and shares are approximate.", "A shell's centre is the mean energy of the middle 80% of its filled states, over all its element's atoms, and its marks are the means around their 10% and 90% points. Its count includes its share of the bonds, so a formally empty shell has one too.", "What a shell has below the lowest energy that is counted, as in the 2s bands of N, O and F, is left out, so its count can be short.", "Energies are from the valence-band top, and states are counted down to −12 eV, or −17 for Cs 5p and Hg 5d. A shell may have gaps between its marks, so its centre is a mean and needn't be a level. Weight in a distant band can pull a mark far out, and the centre too.", "The shares of the highest filled and the lowest empty state are means over any states that are degenerate with them. Those within 0.3 eV can differ, since a flatter band nearby can outweigh that state.", "The empty d shell of Cs isn't projected on, so the other atoms' shares take in part of that weight.", "These states are calculated without spin–orbit coupling, which would split Cs 5p and Hg 5d.", "The remaining notes are on the crystal's structure and ground state.", "The gap of a halide in r²SCAN is typically 25 to 35% too narrow, by our tests.", "With spin–orbit coupling a gap in r²SCAN is usually too narrow, so it needn't be nearer the real one than the gap without."], "caution": "Some of these results are doubtful; see the notes after them.", "values": {"filled_shells": {"Cs 5p": {"electrons_per_atom": 5.9, "centre_eV": -6.34, "lower_mark_eV": -6.7, "upper_mark_eV": -5.4}, "Hg 5d": {"electrons_per_atom": 9.9, "centre_eV": -4.21, "lower_mark_eV": -5.5, "upper_mark_eV": -1.3}, "F 2p": {"electrons_per_atom": 5.8, "centre_eV": -2.32, "lower_mark_eV": -4.8, "upper_mark_eV": -1.3}}, "shares_within_0.3_eV_of_the_valence_band_top_percent": {"F 2p": 65, "Hg 5d": 33, "the rest": 2}, "shares_within_0.3_eV_of_the_conduction_band_bottom_percent": {"F 2p": 18, "Hg 5d": 2, "the rest": 80}, "shares_of_the_highest_filled_state_percent": {"F 2p": 64, "Hg 5d": 36}, "shares_of_the_lowest_empty_state_percent": {"F 2p": 16, "Hg 5d": 2, "the rest": 81}}, "structure": {"cell": {"a": 4.646, "c": 14.506}, "sites": [["Cs", "4e", 0, 0, 0.3569], ["Hg", "2a", 0, 0, 0], ["F", "4c", 0, 0.5, 0], ["F", "4e", 0, 0, 0.1545]], "relaxed_in": "r²SCAN", "starting_structure": "a calculated one from the Materials Project"}, "ground_state": {"method": "r²SCAN", "program": "our DFT code", "energy_above_hull_meV_per_atom": 0, "magnetic_order": "none"}, "notes_on_the_results": {"notes": ["The highest energy at which Cs 5p holds most of the states is −5.98 eV, with no empty range between that and the next filled states.", "The rest of the states lies in shells that aren't named, such as most elements' outer s, or in no orbital, as between the atoms. At the conduction-band bottom it is so large that the named shells are a poor description. Most metals' empty p shells aren't projected on, so their neighbours' counts and shares take in part of that weight."]}, "run_times": {"this_property": ["Our DFT code, r²SCAN single point with density of states (7 atoms, 6×6×6 k-mesh, 13×13×13 k-mesh for the density of states): 8 s on 16 vCPUs (AMD EPYC)."]}}